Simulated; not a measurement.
{"series": "Water molecules in amorphous In–Ga–Zn oxides with Ga:Zn = 1:3", "what_changes": "In's share of the cations, and the rate of cooling where the members' names differ in it", "about": "These values are gathered from the members' own records, and the series may have further members that aren't given here. A pair of members is compared in the methods that have both. The methods disagree on it if two put it in opposite orders, each by more than any stated margin, and it's otherwise too close to tell if one is within that margin. Signs are counted likewise. A percentage is null where the mean size is within the margin. Agreement between methods doesn't show that they're right.", "quantities": [{"quantity": "the mean over sites of the formation energy at charge 0, as two hydroxyls, in eV", "methods_and_checks": ["Plane-wave PAW DFT in our DFT code, in periodic amorphous cells of about 72 metal atoms that a learned potential quenched and r²SCAN relaxed. r²SCAN found the structures, and the hybrids are single points there. DD-PBE0 has 1/ε∞ of exact exchange, and HISS is a double range-separated hybrid. Each site is an O that was chosen beside its cell's widest void. \"HSE06, relaxed\" is no single point, but has each structure converged again in HSE06. At each charge DFT relaxed starting structures about the site. Where a first round of those gave a form of the wanted sort, with an even number of electrons, a learned potential proposed more. The lowest form of that sort was taken, which needn't be the lowest in the cell. Where hops were searched, it then settled, step by step, into any lower minimum that it reaches with its charge kept, either over less than 0.2 eV or, if that minimum is no hop away, by a way no higher than its lowest hop. The film wasn't annealed about it. Only the neutral molecule was searched, whole or split into two hydroxyls. For those, each H in turn was also tried on every O within 6 Å of the chosen one, so they needn't be neighbours. The first starts lay within about 3.5 Å of the chosen O, and were followed wherever they relaxed to. No dispersion correction was added, which would lower a molecule's energy in the film. Its turning and rattling are treated as harmonic vibrations, which is crude in a wide void. A formation energy counts from the free molecule at rest. A site that has no such form, as one that traps nothing, has no value. Two sites that lead to one form count once. The methods share their sites, so they can agree on a difference that is only the sites' scatter. At 30 sites of ten such defects in three compositions, r²SCAN's search was repeated with up to twice the starts and other random shakes. Of their 55 forms, 51 kept their energy within 0.05 eV. The other four differed by 0.3 to 0.5 eV (20 to 35% of r²SCAN's mean gap), two each way, so a search can miss a lower form. In cells four times as large, relaxed again in r²SCAN at the lower cutoff and with no new search, 55 formation energies moved by 0.13 eV, and 39 levels by 0.12 (root mean squares; both about 9% of that gap). Those of charged added O, of two holes and of two trapped electrons moved by up to 0.5. At the same structures, 16 r²SCAN levels differed in VASP by 0.04 eV, and 47 formation energies by 0.08 (root mean squares; 3 and 6% of that gap). No energy or level of this defect in an amorphous film was compared with a measurement, so those and their trends with composition are unchecked. In crystals, the enthalpies of making Zn(OH)₂, GaOOH and In(OH)₃ from their metals' oxides and water vapour were compared with measured ones, at 298 K and with r²SCAN's harmonic modes. HSE06's were 20% off (0.14 eV for each H₂O; a root mean square), within our bar of 0.2 eV, DD-PBE0's 19%, HISS's 18% and r²SCAN's 6%. HSE06's changes between metals were off by 97% of the measured changes (0.2 eV), which misses our bar of 50%, mostly as it binds GaOOH's water too weakly. The other hybrids' were about as far off, and r²SCAN's by 25%."], "members": [{"member": "In:Ga:Zn = 2:1:3, cooled at 10 K/ps", "note": "Over 7 of 7 sites, with a standard error of about 0.13.", "r²SCAN": -1.21, "HSE06": -0.96, "DD-PBE0": -1.0, "HISS": -1.21, "HSE06, relaxed": -0.95}, {"member": "In:Ga:Zn = 5:1:3, cooled at 10 K/ps", "note": "Over 6 of 6 sites, with a standard error of about 0.14.", "r²SCAN": -1.3, "HSE06": -1.03, "DD-PBE0": -1.06, "HISS": -1.24, "HSE06, relaxed": -1.02}], "agreement": {"margin": 0.2, "all methods": {"on_each_member's_sign": {"agree": 2, "disagree": 0}, "on_each_pair's_order": {"agree": 0, "disagree": 0, "too_close_to_tell": 1}}, "HSE06 against r²SCAN": {"on_each_member's_sign": {"agree": 2, "disagree": 0}, "on_each_pair's_order": {"agree": 0, "disagree": 0, "too_close_to_tell": 1}, "mean_difference": 0.26, "mean_absolute_difference_as_percent_of_the_mean_size": 20.7, "mean_absolute_difference_in_changes_between_members_as_percent_of_their_mean_size": null}, "DD-PBE0 against r²SCAN": {"on_each_member's_sign": {"agree": 2, "disagree": 0}, "on_each_pair's_order": {"agree": 0, "disagree": 0, "too_close_to_tell": 1}, "mean_difference": 0.225, "mean_absolute_difference_as_percent_of_the_mean_size": 17.9, "mean_absolute_difference_in_changes_between_members_as_percent_of_their_mean_size": null}, "HISS against r²SCAN": {"on_each_member's_sign": {"agree": 2, "disagree": 0}, "on_each_pair's_order": {"agree": 0, "disagree": 0, "too_close_to_tell": 1}, "mean_difference": 0.03, "mean_absolute_difference_as_percent_of_the_mean_size": 2.4, "mean_absolute_difference_in_changes_between_members_as_percent_of_their_mean_size": null}, "HSE06, relaxed against r²SCAN": {"on_each_member's_sign": {"agree": 2, "disagree": 0}, "on_each_pair's_order": {"agree": 0, "disagree": 0, "too_close_to_tell": 1}, "mean_difference": 0.27, "mean_absolute_difference_as_percent_of_the_mean_size": 21.5, "mean_absolute_difference_in_changes_between_members_as_percent_of_their_mean_size": null}}}, {"quantity": "the mean over sites of the formation energy at charge 0, as a whole molecule, in eV", "methods_and_checks": ["Plane-wave PAW DFT in our DFT code, in periodic amorphous cells of about 72 metal atoms that a learned potential quenched and r²SCAN relaxed. r²SCAN found the structures, and the hybrids are single points there. DD-PBE0 has 1/ε∞ of exact exchange, and HISS is a double range-separated hybrid. Each site is an O that was chosen beside its cell's widest void. \"HSE06, relaxed\" is no single point, but has each structure converged again in HSE06. At each charge DFT relaxed starting structures about the site. Where a first round of those gave a form of the wanted sort, with an even number of electrons, a learned potential proposed more. The lowest form of that sort was taken, which needn't be the lowest in the cell. Where hops were searched, it then settled, step by step, into any lower minimum that it reaches with its charge kept, either over less than 0.2 eV or, if that minimum is no hop away, by a way no higher than its lowest hop. The film wasn't annealed about it. Only the neutral molecule was searched, whole or split into two hydroxyls. For those, each H in turn was also tried on every O within 6 Å of the chosen one, so they needn't be neighbours. The first starts lay within about 3.5 Å of the chosen O, and were followed wherever they relaxed to. No dispersion correction was added, which would lower a molecule's energy in the film. Its turning and rattling are treated as harmonic vibrations, which is crude in a wide void. A formation energy counts from the free molecule at rest. A site that has no such form, as one that traps nothing, has no value. Two sites that lead to one form count once. The methods share their sites, so they can agree on a difference that is only the sites' scatter. At 30 sites of ten such defects in three compositions, r²SCAN's search was repeated with up to twice the starts and other random shakes. Of their 55 forms, 51 kept their energy within 0.05 eV. The other four differed by 0.3 to 0.5 eV (20 to 35% of r²SCAN's mean gap), two each way, so a search can miss a lower form. In cells four times as large, relaxed again in r²SCAN at the lower cutoff and with no new search, 55 formation energies moved by 0.13 eV, and 39 levels by 0.12 (root mean squares; both about 9% of that gap). Those of charged added O, of two holes and of two trapped electrons moved by up to 0.5. At the same structures, 16 r²SCAN levels differed in VASP by 0.04 eV, and 47 formation energies by 0.08 (root mean squares; 3 and 6% of that gap). No energy or level of this defect in an amorphous film was compared with a measurement, so those and their trends with composition are unchecked. In crystals, the enthalpies of making Zn(OH)₂, GaOOH and In(OH)₃ from their metals' oxides and water vapour were compared with measured ones, at 298 K and with r²SCAN's harmonic modes. HSE06's were 20% off (0.14 eV for each H₂O; a root mean square), within our bar of 0.2 eV, DD-PBE0's 19%, HISS's 18% and r²SCAN's 6%. HSE06's changes between metals were off by 97% of the measured changes (0.2 eV), which misses our bar of 50%, mostly as it binds GaOOH's water too weakly. The other hybrids' were about as far off, and r²SCAN's by 25%."], "members": [{"member": "In:Ga:Zn = 2:1:3, cooled at 10 K/ps", "note": "Over 6 of 7 sites, with a standard error of about 0.15.", "r²SCAN": -0.48, "HSE06": -0.17, "DD-PBE0": -0.19, "HISS": -0.28, "HSE06, relaxed": -0.16}, {"member": "In:Ga:Zn = 5:1:3, cooled at 10 K/ps", "note": "Over 6 of 6 sites, with a standard error of about 0.12.", "r²SCAN": -0.44, "HSE06": -0.13, "DD-PBE0": -0.15, "HISS": -0.23, "HSE06, relaxed": -0.14}], "agreement": {"margin": 0.21, "all methods": {"on_each_member's_sign": {"agree": 0, "disagree": 0, "too_close_to_tell": 2}, "on_each_pair's_order": {"agree": 0, "disagree": 0, "too_close_to_tell": 1}}, "HSE06 against r²SCAN": {"on_each_member's_sign": {"agree": 0, "disagree": 0, "too_close_to_tell": 2}, "on_each_pair's_order": {"agree": 0, "disagree": 0, "too_close_to_tell": 1}, "mean_difference": 0.31, "mean_absolute_difference_as_percent_of_the_mean_size": 67.4, "mean_absolute_difference_in_changes_between_members_as_percent_of_their_mean_size": null}, "DD-PBE0 against r²SCAN": {"on_each_member's_sign": {"agree": 0, "disagree": 0, "too_close_to_tell": 2}, "on_each_pair's_order": {"agree": 0, "disagree": 0, "too_close_to_tell": 1}, "mean_difference": 0.29, "mean_absolute_difference_as_percent_of_the_mean_size": 63.0, "mean_absolute_difference_in_changes_between_members_as_percent_of_their_mean_size": null}, "HISS against r²SCAN": {"on_each_member's_sign": {"agree": 2, "disagree": 0}, "on_each_pair's_order": {"agree": 0, "disagree": 0, "too_close_to_tell": 1}, "mean_difference": 0.205, "mean_absolute_difference_as_percent_of_the_mean_size": 44.6, "mean_absolute_difference_in_changes_between_members_as_percent_of_their_mean_size": null}, "HSE06, relaxed against r²SCAN": {"on_each_member's_sign": {"agree": 0, "disagree": 0, "too_close_to_tell": 2}, "on_each_pair's_order": {"agree": 0, "disagree": 0, "too_close_to_tell": 1}, "mean_difference": 0.31, "mean_absolute_difference_as_percent_of_the_mean_size": 67.4, "mean_absolute_difference_in_changes_between_members_as_percent_of_their_mean_size": null}}}, {"quantity": "the mean over sites of the energy of the lowest two hydroxyls over the lowest whole molecule's, in eV", "methods_and_checks": ["Plane-wave PAW DFT in our DFT code, in periodic amorphous cells of about 72 metal atoms that a learned potential quenched and r²SCAN relaxed. r²SCAN found the structures, and the hybrids are single points there. DD-PBE0 has 1/ε∞ of exact exchange, and HISS is a double range-separated hybrid. Each site is an O that was chosen beside its cell's widest void. \"HSE06, relaxed\" is no single point, but has each structure converged again in HSE06. At each charge DFT relaxed starting structures about the site. Where a first round of those gave a form of the wanted sort, with an even number of electrons, a learned potential proposed more. The lowest form of that sort was taken, which needn't be the lowest in the cell. Where hops were searched, it then settled, step by step, into any lower minimum that it reaches with its charge kept, either over less than 0.2 eV or, if that minimum is no hop away, by a way no higher than its lowest hop. The film wasn't annealed about it. Only the neutral molecule was searched, whole or split into two hydroxyls. For those, each H in turn was also tried on every O within 6 Å of the chosen one, so they needn't be neighbours. The first starts lay within about 3.5 Å of the chosen O, and were followed wherever they relaxed to. No dispersion correction was added, which would lower a molecule's energy in the film. Its turning and rattling are treated as harmonic vibrations, which is crude in a wide void. A formation energy counts from the free molecule at rest. A site that has no such form, as one that traps nothing, has no value. Two sites that lead to one form count once. The methods share their sites, so they can agree on a difference that is only the sites' scatter. At 30 sites of ten such defects in three compositions, r²SCAN's search was repeated with up to twice the starts and other random shakes. Of their 55 forms, 51 kept their energy within 0.05 eV. The other four differed by 0.3 to 0.5 eV (20 to 35% of r²SCAN's mean gap), two each way, so a search can miss a lower form. In cells four times as large, relaxed again in r²SCAN at the lower cutoff and with no new search, 55 formation energies moved by 0.13 eV, and 39 levels by 0.12 (root mean squares; both about 9% of that gap). Those of charged added O, of two holes and of two trapped electrons moved by up to 0.5. At the same structures, 16 r²SCAN levels differed in VASP by 0.04 eV, and 47 formation energies by 0.08 (root mean squares; 3 and 6% of that gap). No energy or level of this defect in an amorphous film was compared with a measurement, so those and their trends with composition are unchecked. In crystals, the enthalpies of making Zn(OH)₂, GaOOH and In(OH)₃ from their metals' oxides and water vapour were compared with measured ones, at 298 K and with r²SCAN's harmonic modes. HSE06's were 20% off (0.14 eV for each H₂O; a root mean square), within our bar of 0.2 eV, DD-PBE0's 19%, HISS's 18% and r²SCAN's 6%. HSE06's changes between metals were off by 97% of the measured changes (0.2 eV), which misses our bar of 50%, mostly as it binds GaOOH's water too weakly. The other hybrids' were about as far off, and r²SCAN's by 25%."], "members": [{"member": "In:Ga:Zn = 2:1:3, cooled at 10 K/ps", "note": "Over 6 of 7 sites, with a standard error of about 0.23.", "r²SCAN": -0.79, "HSE06": -0.85, "DD-PBE0": -0.86, "HISS": -0.99, "HSE06, relaxed": -0.85}, {"member": "In:Ga:Zn = 5:1:3, cooled at 10 K/ps", "note": "Over 6 of 6 sites, with a standard error of about 0.20.", "r²SCAN": -0.87, "HSE06": -0.9, "DD-PBE0": -0.91, "HISS": -1.01, "HSE06, relaxed": -0.88}], "agreement": {"margin": 0.32, "all methods": {"on_each_member's_sign": {"agree": 2, "disagree": 0}, "on_each_pair's_order": {"agree": 0, "disagree": 0, "too_close_to_tell": 1}}, "HSE06 against r²SCAN": {"on_each_member's_sign": {"agree": 2, "disagree": 0}, "on_each_pair's_order": {"agree": 0, "disagree": 0, "too_close_to_tell": 1}, "mean_difference": -0.045, "mean_absolute_difference_as_percent_of_the_mean_size": 5.4, "mean_absolute_difference_in_changes_between_members_as_percent_of_their_mean_size": null}, "DD-PBE0 against r²SCAN": {"on_each_member's_sign": {"agree": 2, "disagree": 0}, "on_each_pair's_order": {"agree": 0, "disagree": 0, "too_close_to_tell": 1}, "mean_difference": -0.055, "mean_absolute_difference_as_percent_of_the_mean_size": 6.6, "mean_absolute_difference_in_changes_between_members_as_percent_of_their_mean_size": null}, "HISS against r²SCAN": {"on_each_member's_sign": {"agree": 2, "disagree": 0}, "on_each_pair's_order": {"agree": 0, "disagree": 0, "too_close_to_tell": 1}, "mean_difference": -0.17, "mean_absolute_difference_as_percent_of_the_mean_size": 20.5, "mean_absolute_difference_in_changes_between_members_as_percent_of_their_mean_size": null}, "HSE06, relaxed against r²SCAN": {"on_each_member's_sign": {"agree": 2, "disagree": 0}, "on_each_pair's_order": {"agree": 0, "disagree": 0, "too_close_to_tell": 1}, "mean_difference": -0.035, "mean_absolute_difference_as_percent_of_the_mean_size": 4.2, "mean_absolute_difference_in_changes_between_members_as_percent_of_their_mean_size": null}}}]}